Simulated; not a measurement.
{"material": "amorphous As₂₆Te₅₀Se₂₄", "nominal_atomic_percent": {"As": 26.0, "Se": 24.0, "Te": 50.0}, "how_its_cells_were_made": "A learned potential (a NEP) cooled 6 melts of about 100 atoms (starting temperature 1200 K) at 0.7 K/ps, under 0.3 GPa, and another, PET-MAD, annealed them. VASP, in r²SCAN+rVV10 without spin, then relaxed each glass's atoms and volume at 0 K. The melts were cooled under a load, which was chosen to bring six trial glasses near their measured densities. So fast a quench leaves more disorder than a real glass has, and the composition may really crystallise or unmix.", "cell": "Number 1 of 6. One cell's values scatter about the glass's.", "atoms_in_the_cell": {"As": 26, "Se": 24, "Te": 50}, "structure": {"method": "A learned potential's quench, last relaxed in r²SCAN+rVV10 by our DFT code.", "cubic_cell_side_angstrom": 14.882, "positions_angstrom": {"As": [[7.03, 1.57, 14.53], [6.2, 2.45, 7.31], [12.46, 3.03, 10.89], [7.81, 8.35, 10.56], [14.39, 3.7, 5.5], [7.99, 0.75, 4.47], [6.35, 14.11, 5.6], [9.86, 0.55, 1.63], [3.78, 3.15, 0.02], [11.49, 0.13, 4.7], [13.12, 4.93, 7.27], [4.07, 10.26, 6.85], [10.94, 9.74, 13.92], [8.5, 4.79, 8.63], [4.57, 14.7, 3.95], [14.81, 5.5, 10.72], [9.38, 3.99, 1.65], [9.52, 10.97, 12.3], [10.42, 6.94, 3.78], [1.53, 9.38, 9.09], [14.81, 13.17, 1.98], [5.51, 12.89, 2.48], [7.37, 9.05, 14.07], [5.43, 4.19, 12.06], [14.13, 5.65, 2.47], [3.15, 8.18, 4.38]], "Se": [[10.23, 13.61, 3.16], [6.76, 2.75, 4.97], [4.77, 0.93, 0.32], [6.2, 4.81, 7.86], [13.61, 0.38, 2.17], [9.48, 7.85, 13.8], [0.38, 5.37, 8.28], [3.29, 3.17, 12.56], [8.16, 14.37, 0.35], [5.25, 8.7, 5.42], [12.37, 5.47, 10.73], [3.96, 8.81, 8.85], [7.15, 3.03, 1.54], [2.02, 11.73, 8.95], [2.08, 14.88, 9.65], [7.61, 9.82, 1.45], [1.63, 13.69, 0.33], [8.13, 14.19, 11.65], [14.83, 3.07, 11.2], [6.69, 12.03, 4.44], [2.96, 5.76, 4.74], [9.67, 0.79, 6.21], [7.11, 8.32, 8.35], [1.92, 9.66, 5.89]], "Te": [[8.68, 2.49, 10.0], [5.6, 12.26, 13.43], [7.36, 14.06, 9.21], [2.27, 2.41, 8.91], [13.08, 12.03, 0.36], [14.09, 13.01, 11.92], [10.56, 7.98, 7.25], [12.02, 2.69, 8.29], [12.03, 0.19, 0.07], [10.03, 3.81, 13.97], [14.67, 9.62, 0.78], [3.27, 11.53, 2.33], [13.54, 8.58, 11.53], [13.33, 10.59, 9.57], [6.8, 11.28, 8.83], [6.09, 6.68, 14.35], [5.29, 5.75, 3.64], [13.5, 9.64, 3.33], [10.61, 13.32, 11.82], [1.43, 9.24, 11.76], [12.38, 3.46, 3.77], [11.74, 13.2, 8.31], [13.13, 8.91, 7.31], [9.42, 9.78, 5.5], [3.7, 2.26, 6.57], [4.67, 7.71, 1.67], [9.0, 11.97, 7.13], [8.38, 6.37, 2.2], [14.23, 1.24, 6.44], [0.95, 6.62, 0.56], [3.86, 10.47, 14.64], [13.79, 5.98, 13.72], [12.67, 3.19, 14.43], [12.55, 12.78, 5.74], [0.57, 0.64, 13.77], [6.01, 2.1, 10.62], [4.5, 6.0, 10.36], [1.08, 0.61, 4.27], [8.54, 5.84, 11.0], [2.65, 13.39, 5.18], [3.66, 7.45, 12.63], [4.07, 11.47, 10.57], [1.33, 2.62, 0.74], [3.69, 13.83, 12.04], [10.02, 10.86, 1.24], [14.61, 7.36, 4.41], [14.2, 14.57, 9.64], [10.24, 9.49, 10.27], [11.82, 6.52, 1.57], [10.36, 4.63, 5.13]]}}, "density": {"method": "The volume that VASP's r²SCAN+rVV10 gave after the learned potential's quench.", "known_error": "It was about 4% under the measured density in 32 chalcogenide glasses and films.", "g_per_cm3": 5.15}, "thermal_conductivity": {"method": "Calculated by the harmonic theory of Allen and Feldman, in r²SCAN+rVV10 without spin, by our plane-wave PAW DFT code. That relaxed the cell's atoms again at its volume, to 0.003 eV/Å, and found its force constants by perturbation theory, at 300 eV and Γ. They were interpolated to 4×4×4 wavevectors. The long-ranged forces of the Born charges are left out in this cell, where the filled and empty levels at that k-point, which may be a defect's, lie within 0.5 eV, and the levels there are smeared by 0.05 eV. A mode's diffusivity sums its couplings to the others by the heat flux, and we gave that sum's delta function a Gaussian's standard deviation of 0.3 meV, which is four spacings of the lower half of the modes. The modes have Bose–Einstein statistics, and the structure is frozen at every temperature. Anharmonicity, the long free paths of sound waves, any electrons' heat and a film's interfaces are left out.", "known_error": "It usually reads low, and it failed its check on changes. For about 35 chalcogenide glasses and films at room temperature, it gave a median of about 0.75 of the measured value, and 0.6 to 1.15 for eight in ten. Most bulk selenides read about 0.7, as did Ge₂Sb₂Te₅, the best-measured film, while one laboratory's films and two Te-rich glasses mostly read high. It followed the changes among bulk Ge–Ga–Se glasses, but among like tellurides it did worse than assuming none. Other temperatures are unchecked, and many such glasses soften or crystallise below 600 K.", "at_300_k_w_per_m_k": 0.121, "along_x_y_and_z_at_300_k_w_per_m_k": [0.118, 0.122, 0.123], "by_temperature_w_per_m_k": {"100 K": 0.115, "150 K": 0.118, "200 K": 0.12, "250 K": 0.121, "300 K": 0.121, "400 K": 0.121, "500 K": 0.122, "600 K": 0.122}}, "run_times": ["r²SCAN+rVV10 relaxation, perturbation theory and Allen–Feldman sums in our DFT code (100 atoms): 2,378 s on 16 vCPUs (AMD EPYC)."]}